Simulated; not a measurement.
{"formula": "Ag3RuF6", "space_group": "P2_1/c", "property": "magnetic ground state among collinear orders", "method": {"name": "r²SCAN", "program": "dft", "known_error": "On insulators without a U in our tests, it told rightly whether a magnet has a net moment or is an antiferromagnet in 124 of 135, missed measured ordered moments by 0.4 μB on average, and gave an order to 9 of 22 that really have none. Its competing phases and elements may have used any of our builds. Put on one zero, their energies agreed within 0.13 meV per atom in nine of ten, but about one magnetic run in fifty ended in another state."}, "notes": ["The moments are spins alone, and a site's is that within a sphere whose radius is about 0.4 of its atom's shortest bond. That holds only a third to three quarters of a 4d or 5d ion's spin.", "A label such as F2 counts that element's sites, in the structure's order."], "caution": "Some of these results are doubtful; see the notes after them.", "structure": {"cell": {"a": 5.858, "b": 6.105, "c": 9.23, "beta": 121.02}, "sites": [["Ag", "2a", 0, 0, 0], ["Ag", "4e", 0.196, 0.0811, 0.74], ["Ru", "2d", 0.5, 0, 0.5], ["F", "4e", 0.1595, 0.1643, 0.4436], ["F", "4e", 0.2756, 0.7327, 0.4268], ["F", "4e", 0.4158, 0.0502, 0.2652]], "relaxed_in": "r²SCAN", "starting_structure": "a calculated one from the Alexandria database"}, "values": {"magnetic_order": "ferromagnetic", "kind_of_order_is_decided_in_this_method": false, "net_moment_μB_per_formula_unit": 1.0, "magnetisation_T": 0.082, "site_moments_μB": {"Ru": 0.64, "F2": 0.03, "F3": 0.03}, "list_of_orders": [{"order": "parallel spins", "energy_meV_per_magnetic_atom": 0}, {"order": "spins opposed in none of the Ru–Ru pairs at 5.53 Å, all at 5.86 Å and none at 6.10 Å", "energy_meV_per_magnetic_atom": 0.1}, {"order": "spins opposed in half of the Ru–Ru pairs at 5.53 Å, none at 5.86 Å and none at 6.10 Å", "energy_meV_per_magnetic_atom": 0.1}, {"order": "spins opposed in half of the Ru–Ru pairs at 5.53 Å, none at 5.86 Å and all at 6.10 Å", "energy_meV_per_magnetic_atom": 0.1}, {"order": "spins opposed in all of the Ru–Ru pairs at 5.53 Å, all at 5.86 Å and none at 6.10 Å", "energy_meV_per_magnetic_atom": 0.1}]}, "ground_state": {"method": "r²SCAN", "program": "dft", "energy_above_hull_meV_per_atom": 41}, "notes_on_the_results": {"notes": ["By their coarse meshes of k-points, the list's energies can be several meV off.", "The lowest orders that were compared lie within 1 meV per magnetic atom of each other, so in this method the crystal would order only below about 10 K, if at all, unless other pairs of spins couple more strongly.", "The magnetic order is undecided, since the lowest states are too close to rank with confidence. One of them has opposed spins and no net moment, and the values are for another.", "This is the lowest state found from 14 collinear starts. The list's distances and energies, per Ru, are from rougher runs with fewer k-points, on the structure relaxed from parallel spins. In the rougher runs, an opposed order at +0.1 meV per Ru has a gap in r²SCAN that is 0.06 eV wider than parallel spins'. The list leaves out further states, from +0.1 up.", "Without a U, the gap in r²SCAN of a compound with moments on an open d shell can be several times too narrow.", "The ground state leaves out spin–orbit coupling, which is strong on Ru, and can change or remove the moments, and with them the order and any gap."]}}